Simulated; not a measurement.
{"formula": "CaB2O4", "space_group": "Pbcn", "property": "large polarons", "method": {"name": "r²SCAN, by Fröhlich's model and Feynman's solution of it, from the band masses, the Born charges and the vibrations at Γ", "program": "dft", "known_error": "In our tests on six simple semiconductors and halides, the electrons' coupling lay within 20% of the value that follows from measurements in five (listed by Devreese, arXiv:cond-mat/0004497) and was half of it in CuCl (whose measured phonon we took from memory), and holes, edges of d or f bands and compounds of Pb, Bi or Po weren't tested."}, "notes": ["Masses are in electron masses, at the polar phonons' energy from each band edge, and α is the Fröhlich coupling. The model leaves out short-range forces, which can trap a carrier whatever its α.", "Here k is in the reciprocal vectors of the cell that is given.", "The remaining notes are on the crystal's structure and ground state.", "A real form can lie above another if it is made at high pressure or temperature. DFT can also misrank two forms, as r²SCAN puts rutile above anatase, and hcp Co above bcc.", "The gap in r²SCAN is typically 20 to 30% too narrow, by our tests."], "caution": "The crystal's structure or ground state is in some doubt; see the notes after the results.", "structure": {"cell": {"a": 11.601, "b": 4.284, "c": 6.19}, "sites": [["Ca", "4c", 0, 0.2258, 0.25], ["B", "8d", 0.1924, 0.3287, 0.6263], ["O", "8d", 0.0864, 0.2278, 0.5906], ["O", "8d", 0.2079, 0.3482, 0.1493]], "relaxed_in": "r²SCAN", "starting_structure": "a measured one from the Crystallography Open Database"}, "values": {"electron_frohlich_coupling": 2.56, "electron_polaron_binding_meV": 176, "electron_polaron_mass_m_e": 0.89, "hole_frohlich_coupling": 5.84, "hole_polaron_binding_meV": null, "hole_polaron_mass_m_e": null, "mean_longitudinal_polar_phonon_meV": 66}, "ground_state": {"method": "r²SCAN", "program": "dft", "energy_above_hull_meV_per_atom": 22, "magnetic_order": "none"}, "notes_on_the_results": {"notes": ["ε∞ is 2.73 and ε₀ is 7.30, and 1/ε∞ − 1/ε₀, as a mean over directions, is 0.229. The longitudinal polar modes that screen most lie between 29 and 190 meV. One mean stands for them only roughly.", "Electrons, at Γ: the conductivity mass is 0.52, and α uses ⟨√m⟩² = 0.53. Summed over the polar modes, α is 2.56, and with a mean phonon of 66 meV the length √(ħ/2mω) is 10.4 Å. The polaron is bound by 176 meV, and its mass is 0.89.", "Holes, at the zone-boundary point k = (0, 0.5, 0): the conductivity mass is 2.6, and α uses ⟨√m⟩² = 2.7, over 2 bands. Summed over the polar modes, α is 5.84, and with a mean phonon of 65 meV the length √(ħ/2mω) is 4.6 Å. The polaron is bound by 422 meV, and its mass is 25. With the band's anisotropy, the coupling is taken to add to the polaron's mass as α = 6.49 would in a round band. The bands' mixing, which is left out, would make the polaron heavier. By direction and band, the masses run from about 1.1 to 6.5 or more, so one mass stands for them only roughly. The polaron's binding and mass count as no value, since so strongly coupled a carrier may well trap itself and hop, which a large polaron's model doesn't describe. Another valley at a point near k = (0, 0, 0.24), 0.14 eV further from the gap, is left out.", "The remaining notes are on the crystal's structure and ground state.", "The crystal lies 22 meV per atom above another structure of this formula, a measured one (COD 9009534) in space group Pccn."]}, "run_times": {"this_property": ["r²SCAN DFPT Γ-point phonons, permittivity and Born charges with their ground state (28 atoms, 36 k-points, further k-points of its own for the field's response): 48 s on 16 vCPUs (AMD EPYC).", "r²SCAN single point with band energies, 2 runs (28 atoms, 36 k-points, bands at 56 k-points): 16 to 19 s each on 16 vCPUs (AMD EPYC).", "r²SCAN single point with band energies, 3 runs (28 atoms, 36 k-points, bands at 7 k-points): 14 s each on 4 vCPUs (AMD EPYC), summing to 42 s.", "Together these used 25 vCPU-minutes."]}}